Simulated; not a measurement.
{"formula": "GaBO3", "space_group": "R-3c", "property": "an insulator's quasiparticle gap, as photoemission measures it", "method": {"name": "G₀W₀, starting from the crystal as relaxed in r²SCAN", "program": "dft", "settings": {"start": "r²SCAN"}, "as_run": ["G₀W₀ from r²SCAN, by the DFT code, on the structure that r²SCAN relaxed in the DFT code, with the screening's full dependence on frequency and without spin–orbit coupling or phonons."], "by_quantity": ["band gap, least direct gap: G₀W₀ from r²SCAN"], "in_general": "One step of many-body perturbation theory corrects a starting functional's band edges for screened exchange and correlation. Excitons, phonons and spin–orbit coupling, which usually lower absorption edges, are left out. Started from r²SCAN it averaged 0.1 eV above 24 simple solids' measured gaps, and started from HSE06 0.3, scattering by 0.2. From r²SCAN, shallow filled d levels left gaps too narrow, by 1.4 eV in CuCl and 0.5 in ZnO, probably partly because our basis is incomplete. The DFT code calculates the quasiparticle levels. Our own scripts extrapolate them in plane waves and k-points, interpolate the corrections onto the crystal's denser bands, and for heavy atoms may estimate spin–orbit coupling from its effect in r²SCAN."}, "notes": ["G₀W₀ from r²SCAN, by the DFT code, on the structure that r²SCAN relaxed in the DFT code, with the screening's full dependence on frequency and without spin–orbit coupling or phonons."], "values": {"band_gap_by_G₀W₀_from_r²SCAN_in_eV": 7.27, "least_direct_gap_by_G₀W₀_from_r²SCAN_in_eV": 7.27, "excess_of_the_least_direct_gap_over_the_band_gap_by_G₀W₀_from_r²SCAN_in_eV": 0}, "structure": {"cell": {"a": 4.572, "c": 14.198}, "sites": [["Ga", "6b", 0, 0, 0], ["B", "6a", 0, 0, 0.25], ["O", "18e", 0.301, 0, 0.25]], "relaxed_in": "r²SCAN", "starting_structure": "a measured one from the Crystallography Open Database"}, "notes_on_the_results": {"notes": ["Band gap by G₀W₀: 7.27 eV, direct, at Γ. Other k-points, in another valley or along a flat band, lie so near an edge in energy that whether the gap is direct is too close to tell. Taken at face value, the valence band is 0.02 eV lower at a point near k = (0.13, 0, 0.33) than at Γ. Here k is in the reciprocal axes of the conventional cell.", "In r²SCAN, G₀W₀'s two edge states lie 5.03 eV apart. With bare exact exchange in place of r²SCAN's exchange and correlation they would lie 15.5 eV apart, so screening takes back 8.2 eV. The quasiparticles' weights Z are 0.80 at the top and 0.85 at the bottom.", "Convergence: 64 k-points, with the screening and the empty bands cut off at 100 eV, give an unconverged 6.92 eV. Extrapolating the mesh, from 32 and 64 points, changes that by −0.01 eV. Extrapolating the basis, by runs with harder PAW files and cutoffs of up to 400 eV on a coarser mesh, and by a remainder that is fitted to higher cutoffs in small cells, changes it by +0.36 eV. The numerical error is about ±0.06 eV, mostly from the basis.", "Spin–orbit coupling changes r²SCAN's gap by under 0.02 eV."], "on_the_method": {"caveats": ["The numerical error is about ±0.06 eV, mostly from the basis."], "uncertainty_of_the_calculation": {"band gap": "0.06 eV"}}}, "run_times": {"this_calculation": ["G₀W₀@r²SCAN quasiparticle energies with their ground state, 5 runs (10 atoms): from 11 s (2×2×2 k-mesh, 229 bands, 100 eV screening cutoff) to 29 s (2×2×2 k-mesh, 858 bands, 260 eV screening cutoff) on 4 vCPUs (Intel Xeon), summing to 95 s.", "G₀W₀@r²SCAN quasiparticle energies with their ground state (10 atoms, 2×2×2 k-mesh, 1,599 bands, 400 eV screening cutoff): 32 s on 16 vCPUs (Intel Xeon).", "r²SCAN single point with band energies (10 atoms, 100 k-points, bands at 9 k-points): 5 s on 4 vCPUs (Intel Xeon).", "r²SCAN+SOC single point with band energies (10 atoms, 100 k-points, with a search for the band edges over many further k-points): 8 s on 16 vCPUs (Intel Xeon).", "Together these used 17 vCPU-minutes."]}}